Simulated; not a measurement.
{"formula": "SrMnInBr5", "space_group": "C2/c", "property": "Bader charges", "method": {"name": "r²SCAN+U+rVV10 (U = 1.7 eV on Mn), with Bader's analysis of the density", "program": "our DFT code", "known_error": "In our tests on over 100 crystals, our DFT code's and VASP's mean charges of an element differed by 0.01 e in the median, and by about 0.3 e at most, in perchlorates, where our DFT code's match a calculation with all the electrons."}, "notes": ["A Bader charge is not an oxidation state: in a salt it's usually smaller, and in an alloy it also counts how the atoms share the space.", "Our own script averages the atoms' charges, and gives any maximum of the density on a bond between two like atoms of a non-metal or metalloid to those atoms.", "The remaining notes are on the crystal's structure and ground state.", "In our tests on five chlorides and bromides, the gap in r²SCAN with a U was up to 1.5 eV too narrow.", "r²SCAN+U+rVV10 can choose the wrong magnetic order, or give one to a crystal that really has none."], "caution": "The crystal's structure or ground state is in some doubt; see the notes after the results.", "values": {"mean_charges_e": {"Sr": 1.59, "Mn": 1.32, "In": 0.77, "Br": -0.74}, "mean_basin_volumes_Å3": {"Sr": 19.5, "Mn": 15.2, "In": 34.1, "Br": 43.0}}, "structure": {"cell": {"a": 9.407, "b": 12.78, "c": 10.293, "beta": 112.19}, "sites": [["Sr", "4a", 0, 0, 0], ["Mn", "4e", 0, 0.3211, 0.25], ["In", "4e", 0, 0.6494, 0.25], ["Br", "4e", 0, 0.8894, 0.25], ["Br", "8f", 0.1381, 0.2086, 0.1345], ["Br", "8f", 0.1718, 0.4301, 0.4532]], "relaxed_in": "r²SCAN+U+rVV10 (U = 1.7 eV on Mn)", "starting_structure": "a calculated one from the Alexandria database"}, "ground_state": {"method": "r²SCAN+U+rVV10", "program": "our DFT code", "energy_above_hull_meV_per_atom": 89, "magnetic_order": "antiferromagnetic", "kind_of_order_is_decided_in_this_method": false}, "notes_on_the_results": {"notes": ["The remaining notes are on the crystal's structure and ground state.", "The magnetic order is undecided, since the lowest states are too close to rank with confidence.", "The gap depends on the order: in r²SCAN+U+rVV10 and on the same k-points, another state, with a net moment of 5.0 μB per formula unit, has a gap that is 0.06 eV narrower."]}, "run_times": {"this_property": ["Our DFT code, r²SCAN+U+rVV10 single point with Bader charges (16 atoms, 84 k-points, spin-polarised): 2.2 min on 16 vCPUs (Intel Xeon)."]}}